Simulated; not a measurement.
{"formula": "Na2UF6", "space_group": "Immm", "property": "band gap", "method": {"name": "HSE06, without phonons or spin–orbit coupling", "program": "dft", "known_error": "We have no test on such magnets, and in our tests on four magnetic dioxides of actinides HSE06 missed the measured gap by 0.3 eV on average."}, "notes": ["Whether the gap is direct is judged in the zone of the magnetic cell, which is twice as large as the crystal's primitive cell and folds its bands.", "Spin–orbit coupling, which is left out, splits a partly filled f shell, and may change this gap markedly.", "The remaining notes are on the crystal's structure and ground state.", "A real form can lie above another if it is made at high pressure or temperature. DFT can also misrank two forms, as r²SCAN puts rutile above anatase, and hcp Co above bcc.", "The ground state's moments on uranium are the spins alone, without the orbital moments that spin–orbit coupling brings. The real moments on uranium, and their order, may be quite different, or they may vanish.", "r²SCAN+U can choose the wrong magnetic order, or give one to a crystal that really has none."], "values": {"band_gap_eV": 3.63, "gap_type": "direct", "least_direct_gap_eV": 3.63, "band_gap_with_spin_orbit_eV": null, "sizes_of_the_largest_moments_within_atomic_spheres_μB": {"U": 1.68}}, "structure": {"cell": {"a": 4.044, "b": 5.514, "c": 11.193}, "sites": [["Na", "4i", 0, 0, 0.3302], ["U", "2a", 0, 0, 0], ["F", "4h", 0, 0.2709, 0.5], ["F", "8l", 0, 0.2468, 0.1552]], "relaxed_in": "r²SCAN+U (U = 1 eV on uranium)", "starting_structure": "a calculated one from the Materials Project"}, "ground_state": {"method": "r²SCAN+U", "program": "dft", "energy_above_hull_meV_per_atom": 12, "band_gap_eV": 2.08, "band_gap_with_spin_orbit_eV": 1.84, "magnetic_order": "antiferromagnetic"}, "notes_on_the_results": {"notes": ["HSE06 with spin–orbit coupling isn't set up here for magnets. The change that the coupling makes in r²SCAN+U would leave a gap of 3.39 eV, but what it does to this partly filled shell there needn't hold in HSE06.", "The remaining notes are on the crystal's structure and ground state.", "The crystal lies 12 meV per atom above another structure of this formula, a measured one (COD 1001038) in space group P3."]}, "run_times": {"this_property": ["HSE06 single point with band energies, 2 runs (18 atoms, 30 k-points, bands at 4 k-points, spin-polarised): 4.1 min each on 16 vCPUs (AMD EPYC).", "PBEsol+U single point, 2 runs (18 atoms, 18 k-points, spin-polarised): 8 to 14 s each on 4 vCPUs (AMD EPYC).", "PBEsol+U search for the lowest filling of the orbitals (18 atoms, 18 k-points, spin-polarised, light settings): 52 s on 4 vCPUs (AMD EPYC).", "Together these used 2.3 vCPU-hours."]}}